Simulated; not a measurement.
{"formula": "Cs3PbMn2Cl9", "space_group": "P-3m1", "property": "altermagnetism and spin splitting", "method": {"name": "r²SCAN+U+rVV10 (U = 1.7 eV on Mn)", "program": "dft", "known_error": "Its classing of a given order agreed with a second analysis for all 137 antiferromagnets in our tests, so it is as sure as the calculated order and structure."}, "notes": ["The values leave out spin–orbit coupling.", "The remaining notes are on the crystal's structure and ground state.", "In our tests on five chlorides and bromides, the gap in r²SCAN with a U was up to 1.5 eV too narrow.", "With spin–orbit coupling a gap in r²SCAN+U+rVV10 is usually too narrow, so it needn't be nearer the real one than the gap without.", "r²SCAN+U+rVV10 can choose the wrong magnetic order, or give one to a crystal that really has none."], "caution": "The crystal's structure or ground state is in some doubt; see the notes after the results.", "values": {"is_altermagnet": false, "largest_spin_moment_within_a_sphere_μB": 4.46}, "structure": {"cell": {"a": 7.417, "c": 9.146}, "sites": [["Cs", "1a", 0, 0, 0], ["Cs", "2d", "1/3", "2/3", 0.3308], ["Pb", "1b", 0, 0, 0.5], ["Mn", "2d", "1/3", "2/3", 0.8475], ["Cl", "3e", 0.5, 0, 0], ["Cl", "6i", 0.1762, 0.8238, 0.6832]], "relaxed_in": "r²SCAN+U+rVV10 (U = 1.7 eV on Mn)", "starting_structure": "a calculated one from the Alexandria database"}, "ground_state": {"method": "r²SCAN+U+rVV10", "program": "dft", "energy_above_hull_meV_per_atom": 10, "magnetic_order": "antiferromagnetic"}, "notes_on_the_results": {"notes": ["In the calculated order, spins are opposed in all of the Mn–Mn pairs at 5.11 Å. The real crystal's pattern can be another.", "It isn't an altermagnet, since an inversion takes one spin's atoms to the other's, which makes the two spins' bands the same at every k-point. None of the orders that were searched is one.", "The remaining notes are on the crystal's structure and ground state.", "In rougher runs, whose k-points may differ, another magnetic order lies only 1.5 meV per Mn above the one that is given, and has a gap in r²SCAN+U+rVV10 that is about 0.3 eV narrower."]}}